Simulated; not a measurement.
{"formula": "TaPt6Cu5", "space_group": "Cmmm", "property": "optical response and colour of a metal", "method": {"name": "r²SCAN", "program": "dft", "known_error": "In our tests on 21 metals, its reflectance near 633 nm missed the measured one by 4 percentage points in the median, but by 19 to 28 in copper, TiN and AuAl₂, and in an earlier test by 38 in VN."}, "notes": ["The spectrum is that of independent particles, without local fields or spin–orbit coupling. The free electrons' damping isn't calculated, but taken as 0.1 eV. The transitions between bands are smeared by 0.1 eV, and their lifetimes, which would smooth peaks and dips, are left out.", "A reflectance is a flat surface's at normal incidence, and the colour is that of its mirror reflection in daylight. They and ε are means over polarisations. The film is free-standing and has that mean ε, and the sunlight is AM1.5G. The sphere is far smaller than the wavelength, and a value for a range is a mean over photon energy.", "r²SCAN puts the filled d bands of Cu too high, so any transitions from them begin too low, in a true metal by some tenths of an eV.", "The lowest plasmon is taken as the first energy at which ε₁ rises through zero with an ε₂ under 2, or under 5 if that zero is sharp."], "values": {"unscreened_plasma_energy_of_free_electrons_eV": 4.87, "least_unscreened_plasma_energy_over_polarisations_eV": 4.59, "polarisation_of_plasmon_and_onset": "none, as they are those of the mean ε", "lowest_plasmon_eV": null, "interband_onset_eV": null, "reflectance_percent": {"450 nm": 59, "550 nm": 59, "633 nm": 58, "650 nm": 58}, "permittivity_at_633_nm": {"ε1": -0.56, "ε2": 26}, "interband_ε2": {"0.5 eV": 79, "0.75 eV": 45, "1 eV": 40, "1.25 eV": 31, "1.5 eV": 30, "2 eV": 25, "3 eV": 17, "5 eV": 6.6}, "plasmonic_quality_−ε1/ε2_at_633_nm": 0.02, "colour_CIELAB": {"L*": 81, "a*": -1, "b*": 0, "C*": 1}, "sunlight_absorbed_by_an_opaque_piece_percent": 37, "daylight_through_a_10_nm_film_percent": 17, "width_of_hyperbolic_range_eV": 0.0, "absorption_of_a_small_sphere_in_water_um2_per_um3": {"400 to 700 nm": 12, "700 to 1350 nm": 4.5}, "mean_interband_ε2_from_800_to_2500_nm": 42}, "structure": {"cell": {"a": 3.938, "b": 11.759, "c": 7.227}, "sites": [["Ta", "2a", 0, 0, 0], ["Pt", "4l", 0, 0.5, 0.2471], ["Pt", "8n", 0, 0.1672, 0.2532], ["Cu", "2d", 0, 0, 0.5], ["Cu", "4i", 0, 0.3296, 0], ["Cu", "4j", 0, 0.3367, 0.5]], "relaxed_in": "r²SCAN", "starting_structure": "a calculated one from the Alexandria database"}, "ground_state": {"method": "r²SCAN", "program": "dft", "energy_above_hull_meV_per_atom": 0, "magnetic_order": "none"}, "notes_on_the_results": {"notes": ["The free electrons' plasma energy is 4.87 eV (5.1 along a, 4.6 along b and 4.9 along c). The mean ε₁ first rises through zero at 8.51 eV, but with an ε₂ of 4.1 that is too damped to count as a plasmon. With such a loss a zero counts only if its width is under a fifth of its energy, and this one's width is more than that energy. The mean ε has no plasmon up to 24 eV.", "The mean ε₂ of the transitions between bands is already over 1 at 0.3 eV, the lowest energy that is looked at, so no onset is given.", "At 633 nm, by axis, ε is 2.2 + 26i along a, −4.4 + 30i along b and 0.58 + 21i along c. Depending on the polarisation, it reflects 56% along a, 63% along b and 54% along c, a contrast of 9 points.", "The absorption of a small sphere of it in water has no strong, clear peak between 0.5 and 5 eV, but rises to 78 μm² per μm³ by 5 eV. The sphere's plasmon needs ε₁ near −3.5 and a small ε₂.", "From 1.82 eV to 2.33 eV, ε₁ is negative for one polarisation and positive for another, and that is the widest of several such stretches. But to count as hyperbolic it has to be larger in size than ε₂ in both, and no such range is 0.05 eV wide. Within that stretch it comes nearest at 2.00 eV, where ε is 2.6 + 27i along a, −5.2 + 29i along b and 1.3 + 22i along c."]}, "run_times": {"this_property": ["r²SCAN single point with independent-particle optics (12 atoms, 400 k-points, 198 bands, k·p interpolation between the k-points): 4.2 min on 4 vCPUs (AMD EPYC)."]}}